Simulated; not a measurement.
{"formula": "Ti5Ga2C3", "space_group": "R-3m", "property": "surface energy and work function", "of": {"face": "(1 0 -1 1)", "terminations": ["Ti, with C at 0.95 Å, Ga at 1.65 Å, Ti at 1.91 Å and Ti at 2.41 Å beneath it as cut", "Ga, with Ti at 0.76 Å, Ti at 1.01 Å, C at 1.59 Å, C at 1.96 Å and Ti at 2.41 Å beneath it as cut"]}, "method": {"name": "r²SCAN on a slab", "program": "dft", "known_error": "In our r²SCAN tests, work functions were 0.2 eV too low on average and up to 0.7 (37 faces of 16 crystals), and five elements' mean surface energies within 21% of measurement; compounds' are untested."}, "notes": ["The surface stress is rough: in our test on one face of a metal, it went from 0.8 to 1.9 N/m with the mesh and the thickness.", "The cut isn't flat, but goes round some atoms.", "The cut breaks 32.9 Ti–Ti (2.90 to 3.07 Å), 12.3 Ti–C (2.07 to 2.20 Å), 10.3 Ti–Ga (2.82 to 2.83 Å) and 8.2 Ga–Ga (3.07 Å) bonds per nm², for the two new faces together.", "The slab's two sides differ, so its energy and stress are their means, and any pair of numbers is in the order of the terminations.", "The slab is bare and stoichiometric. A learned potential (PET-OMat) chose its cut and starting positions, from which r²SCAN relaxed it, with its middle held. A reconstruction may have been missed, and no other thickness was tried."], "values": {"mean_surface_energy_J_per_m2": 2.29, "work_function_eV": [3.28, 3.9], "mean_tensile_surface_stress_averaged_over_directions_N_per_m": 1.7, "outer_atoms_move_out_from_slab_middle_A": [{"Ti": -0.28}, {"Ga": -0.37}]}, "structure": {"cell": {"a": 3.074, "c": 47.414}, "sites": [["Ti", "3a", 0, 0, 0], ["Ti", "6c", 0, 0, 0.1908], ["Ti", "6c", 0, 0, 0.2835], ["Ga", "6c", 0, 0, 0.0964], ["C", "3b", 0, 0, 0.5], ["C", "6c", 0, 0, 0.3606]], "relaxed_in": "r²SCAN", "starting_structure": "a calculated one, made by putting other elements into a structure from the Materials Project or the Crystallography Open Database and relaxing it with the learned potential PET-OMat", "slab": {"atoms": 40, "thickness_A": 10.6, "surface_cell": {"a": 3.07, "b": 15.9, "gamma": 95.5}}}, "ground_state": {"method": "r²SCAN", "program": "dft", "energy_above_hull_meV_per_atom": 0, "magnetic_order": "none"}, "run_times": {"this_property": ["The learned potential PET-OMat, first guess at the structure, which DFT may not use (10 atoms): 10 s on 4 vCPUs (Intel Xeon).", "The learned potential PET-OMat, screening and relaxations of candidate slabs, 3 runs (at most 112 atoms): from 61 s (1 face) to 5.5 min (14 faces) on 16 vCPUs, summing to 8.5 min.", "r²SCAN relaxation in a fixed cell, 4 runs (cell with vacuum): from 9 s (10 atoms, 144 k-points, 4 steps) to 1.8 min (40 atoms, 36 k-points, 5 steps) on 16 vCPUs (AMD EPYC), summing to 3.1 min.", "r²SCAN single point, 2 runs (10 atoms, 324 k-points, cell with vacuum): 16 to 17 s each on 4 vCPUs (AMD EPYC).", "r²SCAN single point, 3 runs: from 34 s (10 atoms, 1,800 k-points) to 97 s (40 atoms, 72 k-points, cell with vacuum) on 16 vCPUs (AMD EPYC), summing to 3.2 min.", "r²SCAN single point, 2 runs (10 atoms): 36 s (1,620 k-points) and 3.8 min (1,800 k-points) on 4 vCPUs (Intel Xeon).", "Together these used 4.3 vCPU-hours.", "These runs were for 4 cuts of its faces together."]}}